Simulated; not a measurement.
{"formula": "LaRuGeSi", "space_group": "P2_1/m", "property": "relaxed structure and formation energy", "method": {"name": "r²SCAN", "program": "dft", "known_error": "On alloys and other crystals with few anions or none in our tests, it missed measured formation enthalpies by 0.05 eV per atom and volumes by 1.5% on average. Its competing phases and elements may have used any of our builds. Put on one zero, their energies agreed within 0.13 meV per atom in nine of ten, but about one magnetic run in fifty ended in another state."}, "notes": ["A learned potential took the relaxation's first steps, and DFT finished it. No distortion of lower symmetry was looked for, except any that an order of spins or orbitals brings, so the crystal may be unstable against one.", "The hull is built from a list of measured and predicted phases of these elements, in the same method. Most of those were relaxed by a learned potential and then loosely by DFT, which in a few left the potential's cell as it was.", "In our tests the cohesive energies of 22 transition metals missed by 0.4 eV per atom on average, and a compound carries its elements' errors in proportion.", "The states at the Fermi level are averaged over about 0.1 eV.", "Our list of phases has no other structure of this formula, so none was compared."], "structure": {"cell": {"a": 4.52, "b": 4.196, "c": 8.521, "beta": 102.61}, "sites": [["La", "2e", 0.1015, 0.25, 0.2064], ["Ru", "2e", 0.3786, 0.25, 0.605], ["Ge", "2e", 0.4483, 0.25, 0.9031], ["Si", "2e", 0.8288, 0.25, 0.5038]], "relaxed_in": "r²SCAN", "before_relaxation": {"source": "a calculated one from the Open Quantum Materials Database", "space_group": "P2_1/m", "cell": {"a": 4.524, "b": 4.23, "c": 8.546, "beta": 102.8}, "sites": [["La", "2e", 0.1049, 0.25, 0.2075], ["Ru", "2e", 0.3798, 0.25, 0.6054], ["Ge", "2e", 0.4449, 0.25, 0.9031], ["Si", "2e", 0.8291, 0.25, 0.5032]]}}, "values": {"formation_energy_eV_per_atom": -0.905, "energy_above_hull_meV_per_atom": 0, "cohesive_energy_eV_per_atom": 5.6, "band_gap_eV": 0.0, "states_at_fermi_level_per_eV_per_atom": 0.38, "unenhanced_sommerfeld_coefficient_mJ_per_K2_per_mol_of_atoms": 0.91, "density_g_per_cm3": 7.18, "volume_Å3_per_atom": 19.71, "magnetic_order": "none", "dimensions_of_bonding": 3, "is_polar": false, "nearest_neighbours_Å": {"Ru–Si": 2.38, "Ru–Ge": 2.49, "La–Si": 3.05}, "neighbours": {"La": "3 Si (1 at 3.05 and 2 at 3.20 Å), 6 Ge at 3.20 to 3.47 Å, 5 Ru (2 at 3.29, 1 at 3.35 and 2 at 3.64 Å) and 2 La at 4.03 Å [1 more Si at 3.69 Å]", "Ru": "4 Si (1 at 2.38, 2 at 2.40 and 1 at 2.45 Å), 1 Ge at 2.49 Å, 2 Ru at 3.11 Å and 3 La (2 at 3.29 and 1 at 3.35 Å)", "Ge": "1 Ru at 2.49 Å, 2 Ge at 2.65 Å and 6 La at 3.20 to 3.47 Å", "Si": "4 Ru (1 at 2.38, 2 at 2.40 and 1 at 2.45 Å), 2 Si at 2.62 Å and 3 La (1 at 3.05 and 2 at 3.20 Å) [1 more La at 3.69 Å]"}, "shortest_distances_of_other_pairs_Å": {"Ge–Si": 3.91}, "lowest_mixture_of_other_formulas": [{"formula": "LaRu2Si2", "space_group": "I4/mmm", "share_of_atoms": 0.543, "formation_energy_eV_per_atom": -0.944, "structure_is_from": "the Materials Project"}, {"formula": "La3Ge5", "space_group": "Fdd2", "share_of_atoms": 0.348, "formation_energy_eV_per_atom": -0.855, "structure_is_from": "the Materials Project"}, {"formula": "Ru2Si3", "space_group": "Pbcn", "share_of_atoms": 0.054, "formation_energy_eV_per_atom": -0.623, "structure_is_from": "the Materials Project"}, {"formula": "LaRuGe3", "space_group": "I4mm", "share_of_atoms": 0.054, "formation_energy_eV_per_atom": -0.658, "structure_is_from": "the Materials Project"}], "energy_above_that_mixture_meV_per_atom": -25}, "notes_on_the_results": {"notes": ["The formation energy is relative to double hcp La, hcp Ru, diamond Ge and diamond Si.", "The relaxed crystal is itself among the listed phases, one from OQMD.", "No lower state came from starting with parallel or opposed spins."]}, "run_times": {"relaxation_and_ground_state": ["The learned potential PET-MAD, first guess at the structure, which DFT may not use (8 atoms): 14 s on 4 vCPUs (AMD EPYC).", "r²SCAN single point, 8 runs (8 atoms): from 14 s (196 k-points, light settings) to 38 s (196 k-points, spin-polarised, light settings) on 4 vCPUs (Intel Xeon), summing to 3.1 min.", "r²SCAN single point, 5 runs: from 6 s to 14 s (both of those: 16 atoms, 98 k-points, spin-polarised, light settings) on 16 vCPUs, summing to 51 s.", "r²SCAN relaxation, 2 runs (8 atoms): 9 s (240 k-points, 6 steps) and 13 s (528 k-points, 5 steps) on 16 vCPUs (AMD EPYC).", "r²SCAN single point with band energies (8 atoms, 320 k-points, bands at 407 k-points): 16 s on 16 vCPUs (AMD EPYC).", "Together these used 37 vCPU-minutes."]}}